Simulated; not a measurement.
{"formula": "Sc4Ni2CuAg", "space_group": "R-3m", "property": "orbital make-up of the electronic states", "method": {"name": "r²SCAN, with Löwdin's projections of the states", "program": "our DFT code", "known_error": "In our tests on 61 crystals, our DFT code and VASP agreed within 0.05 eV on a centre and 1 point on a share nine times in ten, but another choice of orbitals often changes a share by 10 to 60% of itself, and typically moves a centre by 0.1 eV, or by 0.3 for an early metal's d and 0.7 for a metal's p."}, "notes": ["Our DFT code projects the states on free atoms' orbitals, made orthogonal by Löwdin's method, and our own script averages over energy, so counts and shares are approximate.", "A shell's centre is the mean energy of the middle 80% of its filled states, over all its element's atoms, and its marks are the means around their 10% and 90% points. Its count includes its share of the bonds, so a formally empty shell has one too.", "Energies are from the Fermi level, and states are counted down to −12 eV, or −17 for Sc 3d. A shell may have gaps between its marks, so its centre is a mean and needn't be a level. Weight in a distant band can pull a mark far out, and the centre too.", "Densities of states are of both spins, and are converged to about 5%, except beside narrow peaks and in dips. Those at the Fermi level are averaged over about 0.1 eV, so beside a steep edge they take in its tail.", "The rest of the states lies in shells that aren't named, such as most elements' outer s, or in no orbital, as between the atoms. Most metals' empty p shells aren't projected on, so their neighbours' counts and shares take in part of that weight.", "The d shell of Sc is wide enough to take in part of the neighbours' states, so its weight in the filled states and at the Fermi level can be too high."], "values": {"filled_shells": {"Sc 3d": {"electrons_per_atom": 1.9, "centre_eV": -1.95, "lower_mark_eV": -4.4, "upper_mark_eV": -0.3}, "Ni 3d": {"electrons_per_atom": 8.9, "centre_eV": -1.95, "lower_mark_eV": -2.5, "upper_mark_eV": -1.3}, "Cu 3d": {"electrons_per_atom": 9.7, "centre_eV": -3.51, "lower_mark_eV": -3.8, "upper_mark_eV": -2.7}, "Ag 4d": {"electrons_per_atom": 9.7, "centre_eV": -5.73, "lower_mark_eV": -5.9, "upper_mark_eV": -5.2}}, "states_at_the_fermi_level_per_eV_per_atom": 0.72, "mean_states_per_eV_per_atom_in_ranges_from_the_fermi_level": {"−1.5 to 0 eV": 0.6, "−0.3 to 0 eV": 0.66, "0 to 0.3 eV": 0.7, "0 to 1.5 eV": 0.91}, "shares_at_the_fermi_level_percent": {"Sc 3d": 51, "Ni 3d": 17, "Cu 3d": 2, "Ag 4d": 1, "the rest": 29}, "states_at_the_fermi_level_per_eV_per_atom_of_its_element": {"Sc 3d": 0.73, "Ni 3d": 0.48, "Cu 3d": 0.12, "Ag 4d": 0.084}}, "structure": {"cell": {"a": 4.577, "c": 22.465}, "sites": [["Sc", "6c", 0, 0, 0.1212], ["Sc", "6c", 0, 0, 0.3717], ["Ni", "6c", 0, 0, 0.2502], ["Cu", "3a", 0, 0, 0], ["Ag", "3b", 0, 0, 0.5]], "relaxed_in": "r²SCAN", "starting_structure": "a calculated one from the Alexandria database"}, "ground_state": {"method": "r²SCAN", "program": "our DFT code", "energy_above_hull_meV_per_atom": 32, "magnetic_order": "none"}, "notes_on_the_results": {"notes": ["Within 1.5 eV of the Fermi level the density of states, per eV and atom and averaged over about 0.1 eV, is highest (2.19) at +0.95 eV. It stays above half of that from +0.68 to +1.08 eV. Within 1.5 eV of the Fermi level it is lowest (0.21) at +1.25 eV."]}, "run_times": {"this_property": ["Our DFT code, r²SCAN single point with density of states (8 atoms, 9×9×9 k-mesh, 17×17×17 k-mesh for the density of states): 32 s on 16 vCPUs (AMD EPYC)."]}}